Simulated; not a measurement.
{"formula": "Mg2InTaN4", "space_group": "I-42m", "property": "electronic permittivity and Born charges", "method": {"name": "HSE06 perturbation theory, with the ions held, on the structure from r²SCAN", "program": "dft", "known_error": "In our tests of HSE06 on 19 crystals without moments, the electronic permittivity was typically 2% from the measured one, and at worst 35% too low."}, "notes": ["The indices and the reflectance, at normal incidence, hold well below the gap and above the vibrations, and the polarisability is by Clausius and Mossotti's relation. A single permittivity is a mean over directions, and the single index and the reflectance follow from the mean electronic permittivity. The principal indices are listed lowest first, and the birefringence is their spread.", "Tensors have x along a and y in the plane of a and b, and a Born tensor is that of the atom at its site's listed position, with a row for each direction of the field.", "The structure's stability wasn't tested in HSE06.", "The values leave out spin–orbit coupling.", "The remaining notes are on the crystal's structure and ground state.", "The gap in r²SCAN is typically 20 to 30% too narrow, by our tests."], "values": {"electronic_permittivity": 5.07, "refractive_index": 2.25, "principal_refractive_indices": [2.137, 2.306, 2.306], "birefringence": 0.17, "reflectance_below_the_gap": 0.148, "electronic_polarisability_Å3_per_formula_unit": 15.1, "electronic_permittivity_tensor": [[5.32, 0, 0], [0, 5.32, 0], [0, 0, 4.57]], "born_charges_e": [{"site": "Mg", "mean": 2.03, "tensor": [[1.79, 0.12, 0], [-0.12, 1.79, 0], [0, 0, 2.51]]}, {"site": "In", "mean": 2.98, "tensor": [[3.55, 0, 0], [0, 3.55, 0], [0, 0, 1.83]]}, {"site": "Ta", "mean": 3.42, "tensor": [[3.84, 0, 0], [0, 3.84, 0], [0, 0, 2.58]]}, {"site": "N", "mean": -2.62, "tensor": [[-2.75, -0.93, 0.78], [-0.93, -2.75, 0.78], [0.43, 0.43, -2.36]]}]}, "structure": {"cell": {"a": 4.803, "c": 9.515}, "sites": [["Mg", "4d", 0, 0.5, 0.25], ["In", "2a", 0, 0, 0], ["Ta", "2b", 0, 0, 0.5], ["N", "8i", 0.2306, 0.2306, 0.3781]], "relaxed_in": "r²SCAN", "starting_structure": "a calculated one from the Alexandria database"}, "ground_state": {"method": "r²SCAN", "program": "dft", "energy_above_hull_meV_per_atom": 66, "magnetic_order": "none"}, "run_times": {"this_property": ["HSE06 single point (8 atoms, 36 k-points): 11 s on 16 vCPUs (Intel Xeon).", "HSE06 DFPT permittivity and Born charges with their ground state (8 atoms, 36 k-points, further k-points of its own for the field's response): 21 s on 16 vCPUs (AMD EPYC).", "Together these used 8.5 vCPU-minutes."]}}